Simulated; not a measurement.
{"formula": "RbNaTeCl6", "space_group": "P312", "property": "relaxed structure and formation energy", "method": {"name": "r²SCAN+rVV10", "program": "dft", "known_error": "On compounds with a large volume per atom in our tests, it missed measured formation enthalpies by 0.06 eV per atom and volumes by 1.7% on average. Its competing phases and elements may have used any of our builds. Put on one zero, their energies agreed within 0.13 meV per atom in nine of ten, but about one magnetic run in fifty ended in another state."}, "notes": ["A learned potential took the relaxation's first steps, and DFT finished it. No distortion of lower symmetry was looked for, except any that an order of spins or orbitals brings, so the crystal may be unstable against one.", "The values with spin–orbit coupling rest on a further run, with no atom moved. All the others leave it out.", "The hull is built from a list of measured and predicted phases of these elements, in the same method. Most of those were relaxed by a learned potential and then loosely by DFT, which in a few left the potential's cell as it was.", "The formation energy is relative to bcc Rb, bcc Na, trigonal Te and Cl₂ molecules.", "Our list of phases has no other structure of this formula, so none was compared.", "The gap of a halide in r²SCAN+rVV10 is typically 25 to 35% too narrow, by our tests.", "With spin–orbit coupling a gap in r²SCAN+rVV10 is usually too narrow, so it needn't be nearer the real one than the gap without."], "values": {"formation_energy_eV_per_atom": -1.437, "energy_above_hull_meV_per_atom": 42, "cohesive_energy_eV_per_atom": 2.81, "band_gap_eV": 3.33, "gap_is_direct": false, "least_direct_gap_eV": 3.36, "density_g_per_cm3": 2.58, "volume_Å3_per_atom": 32.05, "magnetic_order": "none", "formation_energy_with_spin_orbit_eV_per_atom": -1.43, "band_gap_with_spin_orbit_eV": 2.98, "least_direct_gap_with_spin_orbit_eV": 3.01, "dimensions_of_bonding": 3, "is_polar": false, "nearest_neighbours_Å": {"Te–Cl": 2.56, "Na–Cl": 2.76, "Rb–Cl": 3.23}, "neighbours": {"Rb": "6 Cl at 3.23 Å [RbCl₆ octahedron, angles 87 to 96°]", "Na": "6 Cl at 2.76 Å [NaCl₆ octahedron, angles 78 to 96°]", "Te": "6 Cl at 2.56 Å [TeCl₆ octahedron, angles 86 to 96°]", "Cl": "1 Te at 2.56 Å, 1 Na at 2.76 Å and 1 Rb at 3.23 Å"}, "lowest_mixture_of_other_formulas": [{"formula": "Rb2TeCl6", "space_group": "Fm-3m", "share_of_atoms": 0.5, "formation_energy_eV_per_atom": -1.558, "structure_is_from": "the Materials Project"}, {"formula": "TeCl4", "space_group": "C2/c", "share_of_atoms": 0.278, "formation_energy_eV_per_atom": -0.803, "structure_is_from": "the Materials Project"}, {"formula": "NaCl", "space_group": "Fm-3m", "share_of_atoms": 0.222, "formation_energy_eV_per_atom": -2.147, "structure_is_from": "the Materials Project"}], "energy_above_that_mixture_meV_per_atom": 42}, "structure": {"cell": {"a": 6.961, "c": 6.872}, "sites": [["Rb", "1a", 0, 0, 0], ["Na", "1d", "1/3", "2/3", 0.5], ["Te", "1f", "2/3", "1/3", 0.5], ["Cl", "6l", 0.3816, 0.0225, 0.7163]], "relaxed_in": "r²SCAN+rVV10", "before_relaxation": {"source": "a calculated one from the Alexandria database", "space_group": "P312", "cell": {"a": 7.136, "c": 7.154}, "sites": [["Rb", "1a", 0, 0, 0], ["Na", "1d", "1/3", "2/3", 0.5], ["Te", "1f", "2/3", "1/3", 0.5], ["Cl", "6l", 0.3844, 0.0285, 0.7084]]}}, "notes_on_the_results": {"notes": ["Through its 6 Cl, Na shares edges with 3 Te. Through its 6 Cl, Te shares edges with 3 Na. That count leaves out Rb.", "The relaxed crystal is itself among the listed phases, one from Alexandria.", "No moments survive from a start with parallel spins.", "The band gap is indirect, from A to a point near k = (0.33, 0.33, 0.25). The least direct gap lies at a point near k = (0.33, 0.33, 0.25). Here k is in the reciprocal axes of the conventional cell."]}, "run_times": {"relaxation_and_ground_state": ["The learned potential PET-MAD, first guess at the structure, which DFT may not use (9 atoms): 10 s on 4 vCPUs (Intel Xeon).", "r²SCAN+rVV10 single point, 3 runs (9 atoms): from 8 s (3×3×3 k-mesh) to 39 s (150 k-points) on 4 vCPUs (AMD EPYC), summing to 64 s.", "r²SCAN+rVV10 relaxation (9 atoms, 4×4×4 k-mesh, 7 steps): 17 s on 4 vCPUs (Intel Xeon 6975P-C).", "r²SCAN+rVV10 single point with band energies, 3 runs (9 atoms, 4×4×4 k-mesh): from 8 s (bands at 12 k-points) to 23 s (bands at 35 k-points) on 4 vCPUs, summing to 40 s.", "r²SCAN+rVV10+SOC single point with band energies (9 atoms, 3×3×3 k-mesh, bands at 9 k-points): 19 s on 4 vCPUs (AMD EPYC).", "r²SCAN+rVV10+SOC single point with band energies (9 atoms, 3×3×3 k-mesh, with a search for the band edges over many further k-points): 11 s on 16 vCPUs (AMD EPYC).", "Together these used 13 vCPU-minutes."]}}